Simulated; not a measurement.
{"subject": "Segregation of W to the coincidence interface of Rh(111) with N-terminated TiN(111)", "series": ["Guests at the coincidence interface of Rh(111) with N-terminated TiN(111), in which the guest changes", "W at the interfaces of Rh (fcc), in which the other material or the faces that meet changes"], "method": "Plane-wave PAW r²SCAN, at a cutoff of 510 eV, with no spin–orbit coupling, zero-point energy or entropy. The periodic cell has 187 sites and one guest for every 1.00 nm² of the interface, 10.7 Å from its images. Its size is fixed, and its second interface, whose atoms are held, is 12.7 Å away across the Rh. The learned potential PET-MAD proposed forms at the interface from 27 starts. r²SCAN relaxed 7 of those forms, mostly the likeliest to be lowest. The perfect crystal, in a cell of 108 sites, was searched likewise. The starts had the guest both on sites and in holes, and an atom that it replaces goes to the perfect crystal. A guest beside a vacancy wasn't tried, and a large one may lie lower there. Nor was it tried on the sites of the TiN or inside that, where it may lie lower. Relaxations ran to 0.015 eV/Å, looser than the program's default, on 4 k-points with a Gaussian smearing of 0.25 eV. Each energy is a single point on 25 k-points, at a smearing of 0.15 eV, with a search for lower electronic states, extrapolated to no smearing. In those the program solves a few k-points and interpolates to the rest, which isn't its default, and the search's trials take a coarser mesh. The other cells' meshes are about as dense. The other methods are such single points on r²SCAN's lowest structures, scaled to their own volume of Rh: PBEsol (480 eV, lengths × 0.9943) and RPBE (480 eV, lengths × 1.0142). Neighbours are an element's atoms up to 1.25 times as far as its nearest. A segregation energy is a form's energy less that of the guest's lowest form in the perfect crystal, so a negative one means that the interface binds it. Whether the guest would dissolve or precipitate isn't tested.", "known_errors": "In our tests on 6 cases at interfaces, twice the area moved the lowest segregation energy by 0.04 eV on average (8% of the mean size, and at most 0.11 eV), and the change in the work of separation by 0.07 eV on average (8% of the mean size, and at most 0.18 eV). Harder searches on other potentials found a form over 0.05 eV lower, in the bulk or at the interface, in none of 20 random cases, and on the faces in 4 of 20. None of those tests had a compound wire or SiO2. ", "lab_check": "Too few measurements could be compared to pass or fail our segregation energies at interfaces. Against the only one, a loosely measured enthalpy at Al's interface with Al₂O₃, r²SCAN bound the guest too weakly, by 57% of the measured size.", "clean_interface": {"method": "r²SCAN", "surface_cells_of_wire_and_partner": [16, 13], "angle_between_their_shortest_lattice_vectors_deg": 13.9, "wire_strain_percent": 0, "partner_principal_strains_percent": [-0.4, -0.4], "wire_thickness_A": 12.7, "partner_thickness_A": 8.9, "wire_atoms_in_a_full_layer": 16, "wire_atoms_added_at_the_interface": 0, "wires_outer_layers": [{"atoms": 16, "spacing_from_the_partners_first_layer_A": 1.83}], "pairs_across_the_interface": {"Rh-N": {"shortest_A": 1.98, "within_2.56_A": {"pairs_per_nm2": 19.0, "mean_A": 2.12}}, "Rh-Ti": {"shortest_A": 2.86, "within_3.62_A": {"pairs_per_nm2": 33.0, "mean_A": 3.22}}}, "work_of_separation_J_m2": 2.13, "work_of_parting_one_layer_within_the_wire_J_m2": 4.41, "found_by": "learned potentials' searches over translations and the number of the wire's atoms, with the lowest forms relaxed in r²SCAN. The orientation and termination were chosen, and the interface was kept sharp."}, "in_the_perfect_crystal": [{"form": "in place of Rh", "r²SCAN": {"site_without_the_guest": {"neighbours": "12 Rh at a mean 2.69 Å", "Voronoi_volume_A3": 13.7}, "guest_to_neighbours_A": {"Rh": [2.67, 2.67, 2.67, 2.67, 2.67, 2.67, 2.67, 2.67, 2.67, 2.67, 2.67, 2.67]}, "guest_Voronoi_volume_A3": 13.5, "largest_move_of_the_host_A": 0.03, "guest_Bader_charge_e": 1.19, "guest_Hirshfeld_moment_muB": 0.0}, "PBEsol": {"guest_Hirshfeld_moment_muB": 0.0}, "RPBE": {"guest_Hirshfeld_moment_muB": 0.0}}], "at_the_interface": [{"form": "in place of Rh, 3.1 Å from the plane", "such_places_per_nm2": 1.0, "r²SCAN": {"site_without_the_guest": {"neighbours": "12 Rh at a mean 2.68 Å", "Voronoi_volume_A3": 13.6}, "guest_to_neighbours_A": {"Rh": [2.63, 2.63, 2.63, 2.64, 2.64, 2.64, 2.68, 2.68, 2.68, 2.71, 2.71, 2.71]}, "guest_Voronoi_volume_A3": 13.4, "largest_move_of_the_host_A": 0.03, "guest_Bader_charge_e": 1.22, "guest_Hirshfeld_moment_muB": 0.0, "segregation_energy_eV": -0.33}, "RPBE": {"guest_Hirshfeld_moment_muB": 0.0}}, {"form": "in place of Rh, 0.9 Å from the plane", "such_places_per_nm2": 3.0, "r²SCAN": {"site_without_the_guest": {"neighbours": "1 N at a mean 2.14 Å and 9 Rh at a mean 2.68 Å", "Voronoi_volume_A3": 13.0}, "guest_off_that_site_A": 0.51, "guest_to_neighbours_A": {"N": [2.06, 2.19, 2.21], "Rh": [2.6, 2.66, 2.67, 2.69, 2.76, 2.81, 2.93, 2.93, 3.0]}, "guest_Voronoi_volume_A3": 12.1, "largest_move_of_the_host_A": 0.23, "guest_Bader_charge_e": 1.58, "guest_Hirshfeld_moment_muB": 0.0, "segregation_energy_eV": -0.31}}, {"form": "in place of Rh, 3.1 Å from the plane", "such_places_per_nm2": 3.0, "r²SCAN": {"site_without_the_guest": {"neighbours": "12 Rh at a mean 2.68 Å", "Voronoi_volume_A3": 13.7}, "guest_to_neighbours_A": {"Rh": [2.61, 2.62, 2.63, 2.65, 2.66, 2.67, 2.67, 2.68, 2.69, 2.71, 2.71, 2.71]}, "guest_Voronoi_volume_A3": 13.4, "largest_move_of_the_host_A": 0.1, "guest_Bader_charge_e": 1.21, "guest_Hirshfeld_moment_muB": 0.0, "segregation_energy_eV": -0.2}}, {"form": "in place of Rh, 0.9 Å from the plane (the tightest site)", "such_places_per_nm2": 3.0, "r²SCAN": {"site_without_the_guest": {"neighbours": "2 N at a mean 2.25 Å, 9 Rh at a mean 2.70 Å and 1 Ti at a mean 2.87 Å", "Voronoi_volume_A3": 12.8}, "guest_to_neighbours_A": {"N": [2.1, 2.13], "Rh": [2.57, 2.61, 2.67, 2.68, 2.68, 2.7, 2.74, 2.83, 2.84]}, "guest_Voronoi_volume_A3": 12.3, "largest_move_of_the_host_A": 0.14, "guest_Bader_charge_e": 1.5, "guest_Hirshfeld_moment_muB": 0.0, "segregation_energy_eV": -0.19}}, {"form": "in place of Rh, 0.9 Å from the plane", "such_places_per_nm2": 3.0, "r²SCAN": {"site_without_the_guest": {"neighbours": "1 N at a mean 2.13 Å, 9 Rh at a mean 2.69 Å and 1 Ti at a mean 2.86 Å", "Voronoi_volume_A3": 12.9}, "guest_off_that_site_A": 0.37, "guest_to_neighbours_A": {"N": [2.07, 2.18, 2.29], "Rh": [2.58, 2.62, 2.63, 2.68, 2.76, 2.8, 2.88, 2.89, 2.92], "Ti": [2.75]}, "guest_Voronoi_volume_A3": 12.0, "largest_move_of_the_host_A": 0.24, "guest_Bader_charge_e": 1.58, "guest_Hirshfeld_moment_muB": 0.0, "segregation_energy_eV": -0.13}}, {"form": "in place of Rh, 3.1 Å from the plane (the roomiest site)", "such_places_per_nm2": 3.0, "r²SCAN": {"site_without_the_guest": {"neighbours": "12 Rh at a mean 2.69 Å", "Voronoi_volume_A3": 13.8}, "guest_to_neighbours_A": {"Rh": [2.62, 2.63, 2.64, 2.65, 2.66, 2.67, 2.68, 2.68, 2.69, 2.7, 2.71, 2.71]}, "guest_Voronoi_volume_A3": 13.4, "largest_move_of_the_host_A": 0.08, "guest_Bader_charge_e": 1.2, "guest_Hirshfeld_moment_muB": 0.0, "segregation_energy_eV": -0.12}}], "lowest_form": {"segregation_energy_eV": {"r²SCAN": -0.33, "RPBE": -0.28}, "agreement": "The methods agree on the sign. In r²SCAN and RPBE the interface binds the guest. They span 0.05 eV, or 15% of the largest."}, "cohesion": {"method": "The cell is parted between its two materials by 13 Å of vacuum, with a dipole correction, and relaxed. The change in the work of separation is the guest's energy on the faces less that in its lowest form at the interface (Rice and Wang's measure), so a positive one strengthens it and a negative one embrittles it. This is ideal brittle parting, with no plasticity, and it matters only as far as the guest gathers there. r²SCAN relaxed 3 of the potential's forms on the faces. The two materials stay joined at the cell's second interface.", "lab_check": "This sort missed its lab check, of the sign of a guest's effect on adhesion. With the guest in the lowest form that counted on either face, r²SCAN (in some cases r²SCAN+rVV10) had the right sign in 12 of 13 cases where it lowers a measured adhesion, and in 6 of 11 where it raises one (3 of 11 before we found values on oxides' faces unsound, and stopped counting them). With the guest kept on the wire's face those were 9 of 13 and 9 of 11. Most of the measurements are loose, and a bare face can be far more reactive than a real one.", "doubts": ["Some of these results are doubtful; see the notes after them."], "with_the_guest_on_the_face_of_the_wire": {"form": "in place of Rh, 2.1 Å beneath the outermost plane of the face of Rh", "r²SCAN": {"site_without_the_guest": {"neighbours": "12 Rh at a mean 2.68 Å", "Voronoi_volume_A3": 13.5}, "guest_to_neighbours_A": {"Rh": [2.6, 2.6, 2.6, 2.66, 2.66, 2.66, 2.66, 2.66, 2.66, 2.73, 2.73, 2.73]}, "guest_Voronoi_volume_A3": 13.3, "largest_move_of_the_host_A": 0.03, "guest_Bader_charge_e": 1.24, "guest_Hirshfeld_moment_muB": 0.03, "change_in_work_function_eV": -0.05, "segregation_energy_eV": -0.3}, "PBEsol": {"guest_Hirshfeld_moment_muB": 0.0}, "RPBE": {"guest_Hirshfeld_moment_muB": 0.0}, "change_in_work_of_separation_eV_per_guest": {"r²SCAN": 0.02, "RPBE": 0.0}, "at_this_coverage": {"r²SCAN": {"J_m2": 0.0, "percent_of_the_clean_work": 0.2}}, "agreement": "In r²SCAN and RPBE the value is within 0.05 eV of zero."}, "with_the_guest_on_the_face_of_the_other_material": {"form": "added, 1.0 Å beyond the outermost plane of the face of TiN", "r²SCAN": {"guest_to_neighbours_A": {"N": [1.84, 1.84, 1.84]}, "largest_move_of_the_host_A": 0.32, "guest_Bader_charge_e": 1.9, "guest_Hirshfeld_moment_muB": 0.81, "change_in_work_function_eV": -1.42, "segregation_energy_eV": 0.72}, "PBEsol": {"guest_Hirshfeld_moment_muB": 0.71}, "RPBE": {"guest_Hirshfeld_moment_muB": 0.78}, "change_in_work_of_separation_eV_per_guest": {"r²SCAN": 1.05, "RPBE": 0.97}, "at_this_coverage": {"r²SCAN": {"J_m2": 0.17, "percent_of_the_clean_work": 7.9}}, "agreement": "The methods agree on the sign. In r²SCAN and RPBE it raises the work of this parting, which isn't the easiest. They span 0.08 eV, or 8% of the largest."}, "notes_on_the_results": {"doubts": ["In r²SCAN, on the faces, the cell without the guest is magnetic, which may be an artefact."]}}, "structure": {"about": "The lowest form at the interface, relaxed in r²SCAN, in Å, from the guest outwards. The interface is normal to z.", "cell": [[10.749, 0.0, 0.0], [-5.375, 9.309, 0.0], [-5.375, 3.103, 21.653]], "atoms": "W 0.00 0.00 0.00; Rh -1.32 -2.28 -0.06; Rh 2.63 0.00 -0.06; Rh -1.32 2.28 -0.06; Rh -1.38 -0.72 2.13; Rh 1.32 -0.83 2.13; Rh 0.06 1.56 2.13; Rh -2.68 -0.01 -0.06; Rh 1.33 2.33 -0.06; Rh 1.35 -2.32 -0.06; Rh 1.33 0.77 -2.24; Rh 0.00 -1.54 -2.24; Rh -1.33 0.77 -2.24; Rh 2.69 1.62 2.19; Rh -2.75 1.52 2.19; Rh 0.06 -3.14 2.19; Rh -0.01 3.10 -2.26; Rh -2.68 -1.55 -2.26; Rh 2.69 -1.55 -2.26; N -1.64 0.47 3.88; N 0.41 -1.66 3.88; N 1.23 1.18 3.88; Rh -2.68 -3.01 2.10; Rh -1.27 3.83 2.10; Rh 3.95 -0.81 2.10; Rh 3.99 2.35 -0.06; Rh 0.04 -4.63 -0.06; Rh -4.03 2.28 -0.06; Rh 4.03 -2.33 -0.09; Rh 2.69 3.10 -2.25; Rh -4.03 0.78 -2.25; Rh -2.69 3.09 -2.27; Rh 4.02 0.78 -2.26; Rh 1.34 -3.88 -2.25; Rh -1.33 -3.88 -2.27; Rh 1.41 3.95 2.10; Rh 2.72 -3.20 2.10; Rh -4.13 -0.75 2.10; Rh -1.34 -0.78 -4.46; Rh 0.00 1.55 -4.46; Rh 1.34 -0.77 -4.46; Ti -0.41 1.66 4.96; Ti -1.24 -1.19 4.96; Ti 1.65 -0.48 4.96; N -0.84 3.34 4.00; N -2.47 -2.40 4.00; N 3.32 -0.94 4.00; Rh -2.68 -4.62 -0.08; Rh 5.34 -0.01 -0.08; Rh -2.66 4.63 -0.08; Rh -2.69 1.55 -4.48; Rh 0.00 -3.11 -4.48; Rh 2.69 1.56 -4.48; Rh -3.98 3.78 2.09; N -3.66 2.63 3.88; Ti 2.47 2.34 4.94; Ti -3.26 0.97 4.94; Ti 0.80 -3.31 4.94; N -4.49 -0.26 4.01; N 2.02 4.02 4.01; N 2.48 -3.76 4.01; Rh 5.38 -1.54 -2.27; Rh 4.02 -3.89 -2.27; Rh -4.02 -0.78 -4.45; Rh 1.34 3.88 -4.45; Rh 2.69 -3.10 -4.45; Rh -1.34 3.88 -4.46; Rh -2.69 -3.10 -4.46; Rh 4.03 -0.78 -4.46; Rh -5.49 1.55 2.09; N 0.00 0.00 6.28; Rh 5.38 -3.10 2.07; Rh -5.38 3.10 -2.25; Rh 0.00 0.00 -6.63; Ti 0.39 4.52 4.93; Ti -4.11 -1.92 4.93; Ti 3.72 -2.59 4.93; Ti -2.49 3.87 4.89; N -2.06 2.14 6.27; N -0.82 -2.86 6.26; N 2.89 0.72 6.26; N 0.83 2.85 6.28; N -2.88 -0.71 6.28; N 2.06 -2.14 6.28; Rh 6.72 -2.32 -0.09; Rh 5.38 -4.66 -0.09; Rh -5.37 1.55 -4.45; Rh -4.03 3.88 -4.45; Rh 1.33 2.30 -6.66; Rh -2.66 -0.01 -6.66; Rh 1.33 -2.30 -6.66; Rh -1.36 2.33 -6.66; Rh 2.70 0.01 -6.66; Rh -1.34 -2.34 -6.66; N 5.38 -3.10 4.05; Rh 5.38 -3.10 -4.46; Ti -1.64 0.46 7.50; Ti 1.23 1.19 7.50; Ti 0.42 -1.66 7.50; Ti -5.37 3.10 4.80; Ti -6.15 0.23 4.89; N -6.64 1.86 3.88; Rh -6.66 3.98 2.09; N -4.96 1.44 6.23; Rh 6.73 -3.88 -2.27; Rh -4.03 2.33 -6.63; Rh 4.04 2.32 -6.64; Rh -0.01 -4.66 -6.63; Rh 4.04 -2.29 -6.66; N -1.24 5.01 6.29; N -3.72 -3.59 6.29; N 4.96 -1.43 6.29; Ti -0.85 3.32 7.47; Ti -2.45 -2.40 7.47; Ti 3.31 -0.93 7.47; N -5.82 4.82 3.88; Rh 2.67 -4.62 -6.64; Rh 5.42 0.00 -6.64; N -4.14 4.29 6.23; Ti -3.73 2.64 7.44; Ti -4.52 -0.22 7.46; N -0.41 1.66 8.71; N 1.65 -0.47 8.71; N -1.23 -1.19 8.71; Rh -6.72 3.88 -4.45; Rh -1.30 0.83 -8.84; Rh 1.37 0.71 -8.84; Rh -0.07 -1.54 -8.84; N -3.31 0.96 8.67; N 2.49 2.39 8.67; N 0.82 -3.35 8.67; Rh -0.06 3.13 -8.89; Rh -2.68 -1.62 -8.89; Rh 2.74 -1.52 -8.89; Rh -3.94 0.81 -8.82; Rh 2.67 3.01 -8.82; Rh 1.27 -3.82 -8.82; Ti 5.38 -3.10 7.47; Ti -2.92 5.50 7.46; Rh 5.34 -4.67 -6.66; Rh -2.71 3.20 -8.82; Rh -1.41 -3.95 -8.82; Rh 4.13 0.74 -8.82; N -4.13 -1.91 8.64; N 0.41 4.53 8.64; N 3.72 -2.62 8.64; Rh 6.75 -2.35 -6.66; N -2.49 3.81 8.66; N -7.02 3.58 6.23; Ti -6.60 1.91 7.44; Ti 0.00 0.00 10.13; Ti -7.48 5.21 4.89; Rh 3.98 -3.78 -8.82; Ti -2.11 2.13 9.99; Ti -0.79 -2.90 9.99; Ti 2.91 0.76 9.99; Ti -2.88 -0.77 10.04; Ti 0.78 2.87 10.04; Ti 2.10 -2.11 10.04; Rh 5.49 -1.56 -8.82; Ti -5.79 4.76 7.44; N -6.20 0.25 8.66; N -5.37 3.10 8.67; N -0.42 1.66 -10.59; N -1.23 -1.19 -10.59; N 1.65 -0.47 -10.59; Rh -5.37 3.10 -8.79; Ti -4.97 1.43 9.99; N -3.32 0.94 -10.72; Ti -1.26 5.03 10.00; N 2.48 2.41 -10.72; N 0.85 -3.35 -10.72; Rh 8.05 -4.69 -6.64; N 3.67 -2.63 -10.60; Ti -5.76 -1.42 10.00; Ti -4.13 4.28 9.99; N 4.49 0.26 -10.73; Rh 6.66 -3.98 -8.82; Ti -8.68 4.03 7.46; N 2.90 -5.56 -10.73; N -5.37 3.10 -10.77; N -7.43 5.24 8.66; N 6.64 -1.86 -10.60; Ti -7.02 3.59 9.99; N 5.82 -4.82 -10.60; N 8.74 -4.02 -10.73; Ti -9.09 5.70 10.00"}, "notes_on_the_results": {"doubts": ["In PBEsol, at the interface, there's no value. Another form or spin state lies over 0.05 eV below r²SCAN's lowest there, in that method."]}, "run_times": ["relaxations with the learned potential PET-MAD, which propose the guest's sites, 3 runs (108 to 187 atoms): 104 to 269 s each on 16 vCPUs (AMD EPYC).", "r²SCAN relaxation, 4 runs (108 to 109 atoms): 135 to 565 s each on 8 vCPUs (AMD EPYC).", "r²SCAN single point, with a search for lower electronic states, in the DFT code, 3 runs (108 to 187 atoms): 35 to 181 s each on one H200.", "r²SCAN single point, with a search for lower electronic states, in the DFT code, 6 runs (108 to 187 atoms): 290 to 2,290 s each on 16 vCPUs (AMD EPYC, Intel Xeon).", "PBEsol stresses of the perfect crystal, for its lattice, in the DFT code (1 atoms): 6 s on 16 vCPUs (AMD EPYC).", "PBEsol single point, with a search for lower electronic states, in the DFT code (108 atoms): 209 s on 16 vCPUs (Intel Xeon).", "PBEsol single point, with a search for lower electronic states, in the DFT code, 4 runs (108 to 188 atoms): 25 to 68 s each on one H100.", "RPBE stresses of the perfect crystal, for its lattice, in the DFT code (1 atoms): 5 s on 16 vCPUs (AMD EPYC).", "RPBE single point, with a search for lower electronic states, in the DFT code (108 atoms): 642 s on 16 vCPUs (Intel Xeon).", "RPBE single point, with a search for lower electronic states, in the DFT code, 3 runs (108 to 187 atoms): 24 to 78 s each on one H200.", "r²SCAN relaxation, 2 runs (187 atoms): 14 to 25 s each on one H200.", "r²SCAN relaxation, 8 runs (187 atoms): 199 to 423 s each on 16 vCPUs (AMD EPYC, Intel Xeon).", "r²SCAN single point, with a search for lower electronic states, in the DFT code, in which at least one calculation stopped for want of memory: 596 s on 16 vCPUs (Intel Xeon).", "r²SCAN single point, with a search for lower electronic states, in the DFT code, 4 runs (187 to 188 atoms): 77 to 263 s each on one H100.", "PBEsol single point, with a search for lower electronic states, in the DFT code, 2 runs (187 atoms): 34 to 75 s each on one H200.", "RPBE single point, with a search for lower electronic states, in the DFT code, 3 runs (187 to 188 atoms): 54 to 73 s each on one H100.", "r²SCAN relaxation, 6 runs (187 to 188 atoms): 21 to 71 s each on one H100."]}